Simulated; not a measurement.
{"formula": "ZrS2", "space_group": "P-3m1", "property": "orbital make-up of the electronic states", "method": {"name": "r²SCAN+rVV10, with Löwdin's projections of the states", "program": "our DFT code", "known_error": "In our tests on 61 crystals, our DFT code and VASP agreed within 0.05 eV on a centre and 1 point on a share nine times in ten, but another choice of orbitals often changes a share by 10 to 60% of itself, and typically moves a centre by 0.1 eV, or by 0.3 for an early metal's d and 0.7 for a metal's p."}, "notes": ["Our DFT code projects the states on free atoms' orbitals, made orthogonal by Löwdin's method, and our own script averages over energy, so counts and shares are approximate.", "A shell's centre is the mean energy of the middle 80% of its filled states, over all its element's atoms, and its marks are the means around their 10% and 90% points. Its count includes its share of the bonds, so a formally empty shell has one too.", "Energies are from the valence-band top, and states are counted down to −17 eV. A shell may have gaps between its marks, so its centre is a mean and needn't be a level. Weight in a distant band can pull a mark far out, and the centre too.", "The shares of the highest filled and the lowest empty state are means over any states that are degenerate with them. Those within 0.3 eV can differ, since a flatter band nearby can outweigh that state.", "The rest of the states lies in shells that aren't named, such as most elements' outer s, or in no orbital, as between the atoms. Most metals' empty p shells aren't projected on, so their neighbours' counts and shares take in part of that weight.", "The remaining notes are on the crystal's structure and ground state.", "The gap in r²SCAN+rVV10 is typically 20 to 30% too narrow, by our tests."], "structure": {"cell": {"a": 3.674, "c": 5.86}, "sites": [["Zr", "1a", 0, 0, 0], ["S", "2d", "1/3", "2/3", 0.2462]], "relaxed_in": "r²SCAN+rVV10", "starting_structure": "a calculated one from the Materials Project"}, "values": {"filled_shells": {"Zr 4d": {"electrons_per_atom": 2.6, "centre_eV": null, "lower_mark_eV": null, "upper_mark_eV": -1.7}, "S 3p": {"electrons_per_atom": 4.6, "centre_eV": -2.39, "lower_mark_eV": -3.9, "upper_mark_eV": -0.9}}, "shares_within_0.3_eV_of_the_valence_band_top_percent": {"S 3p": 96, "Zr 4d": 2, "the rest": 2}, "shares_within_0.3_eV_of_the_conduction_band_bottom_percent": {"Zr 4d": 74, "S 3p": 19, "the rest": 7}, "shares_of_the_highest_filled_state_percent": {"S 3p": 97, "the rest": 2}, "shares_of_the_lowest_empty_state_percent": {"Zr 4d": 77, "S 3p": 17, "the rest": 6}}, "ground_state": {"method": "r²SCAN+rVV10", "program": "our DFT code", "energy_above_hull_meV_per_atom": 0, "magnetic_order": "none"}, "notes_on_the_results": {"notes": ["Part of Zr 4d lies far down, among the s bands, which pull its lower mark down to −10.1 eV, and can pull its centre too, which comes out at −3.46 eV, so neither is given as a value."]}, "run_times": {"this_property": ["Our DFT code, r²SCAN+rVV10 single point with density of states (3 atoms, 320 k-points, 2,890-point k-mesh for the density of states): 6 s on 4 vCPUs (AMD EPYC)."]}}